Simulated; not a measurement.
{"formula": "CsTiON", "space_group": "Pca2_1", "property": "Bader charges", "method": {"name": "r²SCAN, with Bader's analysis of the density", "program": "our DFT code", "known_error": "In our tests on over 100 crystals, our DFT code's and VASP's mean charges of an element differed by 0.01 e in the median, and by about 0.3 e at most, in perchlorates, where our DFT code's match a calculation with all the electrons."}, "notes": ["A Bader charge is not an oxidation state: in a salt it's usually smaller, and in an alloy it also counts how the atoms share the space.", "Our own script averages the atoms' charges, and gives any maximum of the density on a bond between two like atoms of a non-metal or metalloid to those atoms.", "The remaining notes are on the crystal's structure and ground state.", "The gap in r²SCAN is typically 20 to 30% too narrow, by our tests."], "structure": {"cell": {"a": 6.145, "b": 8.834, "c": 5.65}, "sites": [["Cs", "4a", 0.0449, 0.1504, 0], ["Ti", "4a", 0.0959, 0.5788, 0.0151], ["O", "4a", 0.0562, 0.776, 0.9996], ["N", "4a", 0.1387, 0.5251, 0.3478]], "relaxed_in": "r²SCAN", "starting_structure": "a calculated one from the Open Quantum Materials Database"}, "values": {"mean_charges_e": {"Cs": 0.82, "Ti": 2.07, "O": -1.24, "N": -1.65}, "mean_basin_volumes_Å3": {"Cs": 32.9, "Ti": 8.7, "O": 17.4, "N": 17.7}}, "ground_state": {"method": "r²SCAN", "program": "our DFT code", "energy_above_hull_meV_per_atom": 11, "magnetic_order": "none"}, "run_times": {"this_property": ["Our DFT code, r²SCAN single point with Bader charges (16 atoms, 120 k-points): 52 s on 4 vCPUs (Intel Xeon)."]}}